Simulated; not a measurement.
{"formula": "Eu2Fe(BO3)2", "space_group": "C2/m", "property": "magnetic ground state among collinear orders", "method": {"name": "r²SCAN+U (U = 2.5 eV on Fe)", "program": "dft", "known_error": "On oxides and halides with a U in our tests, it told rightly whether a magnet has a net moment or is an antiferromagnet in 158 of 184, missed measured ordered moments by 0.3 μB on average, and gave an order to 10 of 11 that really have none. Its competing phases and elements may have used any of our builds. Put on one zero, their energies agreed within 0.13 meV per atom in nine of ten, but about one magnetic run in fifty ended in another state."}, "notes": ["The moments are spins alone, and a site's is that within a sphere whose radius is about 0.4 of its atom's shortest bond.", "A label such as O1 counts that element's sites, in the structure's order.", "r²SCAN can make the volume of a compound of divalent Eu 5% too small.", "r²SCAN puts europium's filled 4f states too high, so the real gap may be much wider than r²SCAN's."], "caution": "Some of these results are doubtful; see the notes after them.", "structure": {"cell": {"a": 9.193, "b": 5.102, "c": 6.172, "beta": 118.97}, "sites": [["Eu", "4i", 0.2081, 0, 0.6897], ["Fe", "2a", 0, 0, 0], ["B", "4i", 0.4465, 0, 0.2408], ["O", "4i", 0.279, 0, 0.1569], ["O", "8j", 0.0346, 0.2674, 0.283]], "relaxed_in": "r²SCAN+U (U = 2.5 eV on Fe)", "starting_structure": "a calculated one from the Alexandria database"}, "values": {"magnetic_order": "ferrimagnetic", "kind_of_order_is_decided_in_this_method": true, "net_moment_μB_per_formula_unit": 10.0, "magnetisation_T": 0.92, "site_moments_μB": {"Eu": 6.75, "Fe": -3.44, "O1": -0.03, "O2": -0.04}, "list_of_orders": [{"order": "the ground state's order (spins opposed in none of the Fe–Fe pairs at 5.11 Å, none at 5.27 Å, none at 6.19 Å and all of the Eu–Fe pairs at 3.32 Å)", "energy_meV_per_magnetic_atom": -25}, {"order": "spins opposed in all of the Fe–Fe pairs at 5.11 Å, half at 5.27 Å, 1/3 at 6.19 Å and all of the Eu–Fe pairs at 3.32 Å", "energy_meV_per_magnetic_atom": -21}, {"order": "spins opposed in none of the Fe–Fe pairs at 5.11 Å, none at 5.27 Å, all at 6.19 Å and all of the Eu–Fe pairs at 3.32 Å", "energy_meV_per_magnetic_atom": -14.2}, {"order": "parallel spins", "energy_meV_per_magnetic_atom": 0}]}, "ground_state": {"method": "r²SCAN+U", "program": "dft", "energy_above_hull_meV_per_atom": 73}, "notes_on_the_results": {"notes": ["By their coarse meshes of k-points, the list's energies can be several meV off.", "The lowest calculated mixture of competing phases rests on the fitted energy of Fe, with which that metal's compounds are usually off by 0.1 eV for each of its atoms, and seldom by over 0.3. Alloys and other metal-rich compounds of Fe are left out in r²SCAN+U, and one of them might lower the mixture.", "Going by its formulas, the lowest mixture of competing phases holds more trivalent Eu than the crystal does. r²SCAN binds that ion too weakly, and so puts the crystal too low against that mixture.", "Spins are opposed in all of the Eu–Fe pairs at 3.30 Å and in none of the Eu–Eu pairs at 3.38 Å.", "This is the lowest state found from 13 collinear starts. The list's distances and energies, per Eu or Fe atom, are from rougher runs with fewer k-points, on the structure relaxed from parallel spins. With the two compared states relaxed and with the full k-points, this state lies 27 meV per Eu or Fe atom below parallel spins. The list leaves out further states, from −13.7 up.", "The electrons with a U may settle in several states, and this is the lowest that a search found in this cell. A run that starts from free atoms' orbitals, with high parallel spins, ends instead in a metal. That lies 4 meV per atom above the lowest state that a search of the orbitals finds, with both on a starting guess that a learned potential had relaxed and DFT hadn't."]}}